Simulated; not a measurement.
{"formula": "HgCd2Te3", "space_group": "Cmc2_1", "property": "Seebeck coefficient against doping and temperature", "of": {"carriers": "electrons"}, "method": {"name": "Boltzmann equation at a constant relaxation time, on HSE06's bands with spin–orbit coupling, as our own script fitted them to its levels and r²SCAN's", "program": "The DFT code and BoltzTraP2 26.3.1", "known_error": "In our tests on 16 doped crystals with gaps under 1 eV in r²SCAN, it missed 66 measured coefficients by 20 μV/K in the median, and nine in ten by under 70."}, "notes": ["BoltzTraP2 interpolated the bands from 121 k-points that symmetry leaves distinct, and misses further points near the edges by about 1 meV.", "Each mass is that of one parabolic band with as many electrons and the same conductivity or Seebeck coefficient. Those are of the electrons alone, and count the undoped crystal's own among them.", "The values without an axis are for grains of all orientations side by side.", "While one sign of carrier conducts, the coefficient depends on how the relaxation time changes with energy, and not on its length. The second set of values has scattering in proportion to the density of states, which in doped crystals missed measurements by more, nearly always falling short, and sometimes had the wrong sign.", "The highest power factor is sought among the dopings of 10¹⁷ to 10²¹ per cm³ that give the coefficient the carriers' own sign, and leave the Fermi level within 0.5 eV of the gap.", "Doping only moves the Fermi level in the static crystal's bands, which is crude at 10²¹ per cm³. Phonon drag and polarons are left out, and whether the crystal can be so doped or so heated isn't calculated.", "The remaining notes are on the crystal's structure and ground state.", "The ground state's two gaps alone don't show whether spin–orbit coupling has inverted the bands.", "Without spin–orbit coupling, a narrow gap in r²SCAN+rVV10 of a compound of Sb, Te, Hg or Tl can be too wide as well as too narrow.", "With spin–orbit coupling a gap in r²SCAN+rVV10 is usually too narrow, unless the bands are inverted, so it needn't be nearer the real one than the gap without."], "caution": "Some of these results are doubtful; see the notes after them.", "values": {"net_doping_per_cm3": [1e+18, 1e+19, 1e+20, 1e+21], "seebeck_coefficient_microvolt_per_K": {"300 K": [-164, -51, null, null], "600 K": [-252, -100, null, null], "900 K": [-308, -142, null, null]}, "seebeck_coefficient_with_scattering_by_density_of_states_microvolt_per_K": {"300 K": [-115, -19, null, null], "600 K": [-190, -46, null, null], "900 K": [-240, -75, null, null]}, "seebeck_coefficient_by_axis_microvolt_per_K": {"a": {"300 K": [-165, -51, null, null], "600 K": [-252, -99, null, null], "900 K": [-307, -141, null, null]}, "b": {"300 K": [-164, -51, null, null], "600 K": [-251, -99, null, null], "900 K": [-307, -141, null, null]}, "c": {"300 K": [-164, -52, null, null], "600 K": [-253, -101, null, null], "900 K": [-309, -143, null, null]}}, "conductivity_over_relaxation_time_1e18_per_ohm_m_s": {"300 K": [0.36, 2.8, null, null], "600 K": [0.32, 2.7, null, null], "900 K": [0.29, 2.5, null, null]}, "conductivity_over_relaxation_time_by_axis_1e18_per_ohm_m_s": {"a": {"300 K": [0.34, 2.6, null, null], "600 K": [0.3, 2.5, null, null], "900 K": [0.27, 2.3, null, null]}, "b": {"300 K": [0.35, 2.7, null, null], "600 K": [0.31, 2.5, null, null], "900 K": [0.28, 2.4, null, null]}, "c": {"300 K": [0.39, 3.1, null, null], "600 K": [0.35, 2.9, null, null], "900 K": [0.32, 2.7, null, null]}}, "undoped_seebeck_coefficient_microvolt_per_K": {"600 K": -504, "900 K": -332}, "undoped_seebeck_coefficient_with_scattering_by_density_of_states_microvolt_per_K": {"600 K": -637, "900 K": -421}, "undoped_seebeck_coefficient_by_axis_microvolt_per_K": {"a": {"600 K": -482, "900 K": -319}, "b": {"600 K": -483, "900 K": -320}, "c": {"600 K": -543, "900 K": -355}}, "undoped_conductivity_over_relaxation_time_1e18_per_ohm_m_s": {"600 K": 0.0017, "900 K": 0.037}, "undoped_conductivity_over_relaxation_time_by_axis_1e18_per_ohm_m_s": {"a": {"600 K": 0.0016, "900 K": 0.035}, "b": {"600 K": 0.0017, "900 K": 0.036}, "c": {"600 K": 0.0018, "900 K": 0.039}}, "undoped_carriers_of_each_sign_per_cm3": {"600 K": 4500000000000000.0, "900 K": 1.1e+17}, "fermi_level_above_the_conduction_band_bottom_eV": {"300 K": [0.04, 0.2, null, null], "600 K": [-0.01, 0.19, null, null], "900 K": [-0.08, 0.16, null, null]}, "conductivity_mass_in_electron_masses": {"300 K": [0.078, 0.1, null, null], "600 K": [0.088, 0.11, null, null], "900 K": [0.099, 0.11, null, null]}, "seebeck_mass_in_electron_masses": {"300 K": [0.07, 0.08, null, null], "600 K": [0.074, 0.083, null, null], "900 K": [0.08, 0.087, null, null]}, "highest_power_factor_over_relaxation_time_1e10_W_per_m_K2_s": {"300 K": 1.0, "600 K": 2.7, "900 K": 5.0}, "doping_at_that_power_factor_per_cm3": {"300 K": 2e+18, "600 K": 5e+18, "900 K": 1e+19}, "seebeck_coefficient_at_that_power_factor_microvolt_per_K": {"300 K": -136, "600 K": -135, "900 K": -133}, "gap_of_these_bands_eV": 0.76}, "structure": {"cell": {"a": 13.802, "b": 7.971, "c": 7.563}, "sites": [["Hg", "4a", 0, 0.1668, 0], ["Cd", "8b", 0.1669, 0.3333, 0.4988], ["Te", "4a", 0, 0.167, 0.374], ["Te", "8b", 0.1669, 0.3338, 0.8723]], "relaxed_in": "r²SCAN+rVV10", "starting_structure": "a calculated one from the Open Quantum Materials Database"}, "ground_state": {"method": "r²SCAN+rVV10", "program": "dft", "energy_above_hull_meV_per_atom": 8, "magnetic_order": "none"}, "notes_on_the_results": {"notes": ["The bands are r²SCAN's, corrected by a fit to HSE06's own levels at 38 k-points. Near the edges the fit misses a point that is left out of it by about 1 meV, on average.", "The bands have a gap of 0.76 eV, against a gap of 0.44 eV in r²SCAN with spin–orbit coupling.", "Within 0.3 eV of their bottom, the conduction bands have minima at Γ (one valley).", "The undoped values hang on the gap, and the coefficient above all on the assumption that electrons and holes have the same relaxation time. At 600 K they hold only for a perfect crystal, since a real one's defects can outnumber so few carriers. At 300 K the gap is too wide for the sums to give them.", "A null Seebeck coefficient at one doping is where the Fermi level would lie over 0.5 eV beyond the gap, which wasn't calculated."]}, "run_times": {"this_property": ["r²SCAN single point, 2 runs (12 atoms): 16 s (3×3×3 k-mesh) and 32 s (90 k-points) on 4 vCPUs (AMD EPYC).", "r²SCAN single point with band energies (12 atoms, 60 k-points, bands at 70 k-points): 29 s on 16 vCPUs (AMD EPYC).", "r²SCAN single point with band energies (12 atoms, 60 k-points, bands at 4 k-points): 26 s on 4 vCPUs (AMD EPYC).", "r²SCAN+SOC single point with band energies, 7 runs (12 atoms, 48 k-points): from 29 s (bands at 10 k-points) to 2.0 min (bands at 59 k-points) on 16 vCPUs (AMD EPYC), summing to 6.1 min.", "Gaussian-process model of a hybrid's correction to the bands, 3 runs: 1 s each on 4 vCPUs (AMD EPYC), summing to 3 s.", "HSE06+SOC single point with band energies, 5 runs (12 atoms, 3×3×3 k-mesh, bands at 6 k-points, light settings): 4.0 to 5.4 min each on 16 vCPUs (AMD EPYC), summing to 23 min.", "BoltzTraP2, band interpolation and Boltzmann transport (12 atoms, 12 bands, 121 irreducible k-points): 4 s on 4 vCPUs (AMD EPYC).", "BoltzTraP2, band interpolation and search for valleys (12 atoms, 12 bands, 121 irreducible k-points): 5 s on 4 vCPUs (AMD EPYC).", "Together these used 8.0 vCPU-hours."]}}